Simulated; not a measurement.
{"material": "amorphous Sn₇₀Mg₃₀ oxide", "family": "amorphous oxide semiconductors", "design": {"base": "Sn", "second": "Mg", "second_percent": 30, "third": null, "third_percent": 0, "fourth": null, "fourth_percent": 0}, "nominal_atomic_percent": {"Mg": 11.11, "O": 62.96, "Sn": 25.93}, "method": "One cell of this glass, which learned potentials quenched from the melt and DFT then relaxed. One cell's values scatter about the glass's. Springs kept the hot anions from pairing. So fast a quench leaves more disorder than a real glass has, and the composition may really crystallise or unmix. VASP then calculated the cells in r²SCAN+rVV10 at one k-point, without spin. A cell counts as relaxed if no force is over 0.15 eV/Å. A learned potential proposes how the ions follow a strain or a field, and directions in which it slides are pinned. That can leave one cell's modulus a fifth too high. The moduli are Voigt's averages, an upper bound. Neighbours are counted within 1.32 times the cation's usual distance to its three nearest anions, and their means are over the cations. The mean bond length averages each kind of bond's median. The formation energy is from the elements' crystals and molecules, whose runs had their own cutoff and k-meshes, with no correction. The electrons' responses are plain r²SCAN's. ε∞ is from our DFT code, by perturbation theory on a 3×3×3 mesh, with the cells as VASP had relaxed them. The ions' part of κ is VASP's, with Born charges from a finite field at one k-point. The spectrum is VASP's, of independent electrons on a 3×3×3 mesh, with the empty bands raised by HSE06's shift. Tauc's line is fitted where α is 30,000 to 200,000 per cm, and no gap is given where it ends well below the cells' lowest transitions. The index is at 633 nm, from our DFT code's ε∞, with that spectrum's dispersion.", "check_against_measurements": {"summary": "Against measurements on dense films and bulk glasses of oxides and oxynitrides, this method's mean error, and its root-mean-square error in a change, were: density 1% low and 5% (45 cases); Young's modulus 18% low and 21% (29 cases); index 1% high and 3% (34 cases); dielectric constant κ 3% low and 37% (76 cases); Tauc gap 13% low and 23% (31 cases, and 1 with no value). Over amorphous materials of all sorts, they were 1% high and 2% for 50 bond lengths, and 1% high and 13% for 53 coordination numbers. No formation energy or thermal conductivity was compared. Those cases had ε∞ from VASP's finite field at one k-point, so the index and κ with our DFT code's ε∞ haven't been compared with measurements.", "properties": {"density": {"bar": "met", "least_change_taken_as_resolved": "12%"}, "Young's modulus": {"bar": "missed, with an error in a change of 21% (23% among films), against a bar of 11% and 64% for predicting no change", "least_change_taken_as_resolved": "26%"}, "refractive index": {"bar": "missed, with an error in a change of 4.1% among films, against a bar of 3.5% and 19% for predicting no change", "least_change_taken_as_resolved": "7%"}, "dielectric constant κ": {"bar": "missed, with an error in a change of 37% (45% among films), against a bar of 15% and 90% for predicting no change", "least_change_taken_as_resolved": "57%"}, "mean bond length": {"bar": "missed, with an error in a change of 2.7% among films, against a bar of 2% and 22% for predicting no change", "least_change_taken_as_resolved": "4%"}, "mean coordination number": {"bar": "missed, with an error in a change of 13% (15% among films), against a bar of 10% and 69% for predicting no change", "least_change_taken_as_resolved": "17%"}}}, "atoms_in_the_cell": {"Mg": 11, "O": 63, "Sn": 26}, "density_g_per_cm3": 5.804, "youngs_modulus_gpa": 128.827, "mean_coordination": 5.568, "mean_bond_length_angstrom": 2.063, "formation_energy_ev_per_atom": -2.021, "static_dielectric_constant": 13.93, "refractive_index": 2.025, "bulk_modulus_gpa": 108.615, "shear_modulus_gpa": 49.461, "electronic_dielectric_constant": 3.93, "hse06_gap_between_levels_at_gamma_ev": 2.681, "failures": [], "structure_from_the_learned_potential": {"cubic_cell_side_angstrom": 10.786, "positions_angstrom": {"Mg": [[4.269, 10.53, 1.545], [7.246, 4.237, 10.537], [2.897, 1.657, 4.095], [10.076, 4.691, 4.235], [1.822, 5.628, 6.59], [8.433, 9.287, 1.899], [7.648, 3.263, 4.043], [4.357, 8.409, 9.594], [6.635, 10.38, 9.675], [2.438, 5.328, 0.193], [0.241, 7.776, 4.472]], "O": [[6.468, 3.883, 5.455], [9.698, 7.469, 3.03], [2.6, 1.09, 5.982], [0.801, 4.13, 10.561], [9.91, 10.379, 2.876], [0.419, 10.035, 0.05], [3.832, 10.347, 10.389], [7.948, 2.254, 7.321], [9.094, 8.054, 0.489], [5.412, 5.387, 2.908], [7.028, 9.721, 5.607], [3.792, 3.462, 4.12], [4.356, 9.189, 5.558], [9.63, 6.671, 9.15], [8.408, 10.709, 0.328], [6.317, 4.387, 8.749], [5.618, 1.293, 5.951], [7.574, 7.678, 7.884], [0.692, 5.752, 4.932], [8.299, 5.058, 3.691], [3.452, 3.791, 9.749], [10.403, 2.232, 8.71], [10.102, 0.351, 5.939], [1.849, 7.504, 3.176], [4.248, 0.17, 3.62], [2.405, 10.023, 2.19], [2.351, 8.299, 9.555], [0.528, 7.225, 7.212], [8.997, 5.011, 0.661], [5.547, 9.807, 8.001], [3.602, 1.865, 1.475], [6.247, 6.776, 5.334], [4.161, 6.457, 10.663], [6.245, 2.303, 2.942], [4.782, 7.18, 8.02], [8.997, 2.428, 2.57], [9.138, 7.723, 5.422], [0.209, 4.808, 2.451], [4.359, 4.397, 6.974], [5.598, 3.445, 0.504], [8.966, 4.979, 6.687], [3.247, 6.078, 5.08], [0.09, 1.61, 0.598], [9.882, 2.981, 5.101], [4.967, 1.707, 8.37], [2.759, 9.954, 7.695], [6.764, 6.082, 0.097], [6.213, 8.609, 10.47], [0.975, 6.708, 0.385], [1.014, 1.498, 3.405], [0.326, 10.395, 8.365], [8.309, 10.581, 8.527], [8.394, 2.596, 10.753], [0.946, 3.852, 7.178], [2.272, 5.645, 8.647], [2.982, 4.757, 1.924], [4.476, 8.484, 2.285], [7.025, 10.58, 2.514], [1.422, 9.314, 4.979], [2.377, 1.496, 9.416], [7.953, 1.238, 4.767], [5.875, 0.819, 0.203], [7.095, 7.778, 2.483]], "Sn": [[7.879, 6.908, 4.04], [6.15, 0.39, 4.172], [3.162, 8.965, 3.799], [2.068, 5.556, 3.457], [9.764, 3.241, 7.084], [7.408, 1.454, 1.342], [0.908, 7.066, 9.203], [5.513, 6.975, 1.451], [4.485, 5.375, 8.836], [1.549, 3.258, 8.982], [4.301, 1.952, 10.332], [5.854, 8.26, 6.685], [4.616, 3.512, 2.242], [10.111, 3.407, 1.005], [1.187, 10.512, 6.523], [9.898, 1.246, 4.059], [2.017, 10.248, 9.597], [9.799, 0.556, 9.803], [6.015, 3.076, 7.229], [4.939, 5.07, 5.02], [9.306, 6.833, 7.163], [7.779, 7.471, 9.927], [0.755, 0.149, 1.845], [10.075, 6.504, 1.369], [8.122, 0.304, 6.627], [4.254, 0.23, 6.966]]}}, "structure_relaxed_by_dft": {"cubic_cell_side_angstrom": 10.766, "positions_angstrom": {"Mg": [[4.269, 10.506, 1.542], [7.25, 4.232, 10.505], [2.874, 1.665, 4.106], [10.083, 4.659, 4.19], [1.826, 5.645, 6.581], [8.401, 9.283, 1.886], [7.635, 3.252, 4.038], [4.349, 8.394, 9.581], [6.62, 10.363, 9.66], [2.427, 5.322, 0.176], [0.249, 7.76, 4.465]], "O": [[6.455, 3.873, 5.442], [9.693, 7.438, 3.03], [2.573, 1.103, 5.996], [0.793, 4.124, 10.518], [9.889, 10.339, 2.877], [0.406, 10.003, 0.055], [3.829, 10.335, 10.368], [7.93, 2.242, 7.31], [9.078, 8.051, 0.485], [5.407, 5.381, 2.904], [7.015, 9.696, 5.588], [3.756, 3.48, 4.113], [4.346, 9.17, 5.546], [9.614, 6.652, 9.138], [8.386, 10.698, 0.33], [6.314, 4.384, 8.725], [5.591, 1.298, 5.941], [7.562, 7.683, 7.862], [0.695, 5.729, 4.926], [8.297, 5.04, 3.692], [3.448, 3.783, 9.732], [10.394, 2.218, 8.683], [10.072, 0.332, 5.93], [1.854, 7.478, 3.172], [4.226, 0.18, 3.616], [2.404, 9.993, 2.186], [2.35, 8.288, 9.559], [0.526, 7.241, 7.191], [8.98, 4.997, 0.661], [5.542, 9.795, 7.986], [3.584, 1.868, 1.465], [6.238, 6.76, 5.32], [4.159, 6.447, 10.639], [6.219, 2.307, 2.942], [4.776, 7.17, 8.003], [8.977, 2.423, 2.562], [9.127, 7.704, 5.413], [0.233, 4.773, 2.433], [4.346, 4.386, 6.961], [5.613, 3.424, 0.503], [8.902, 4.961, 6.753], [3.254, 6.094, 5.07], [0.111, 1.606, 0.598], [9.863, 2.975, 5.092], [4.96, 1.704, 8.358], [2.751, 9.917, 7.685], [6.755, 6.071, 0.091], [6.198, 8.602, 10.464], [0.98, 6.699, 0.384], [1.003, 1.487, 3.402], [0.31, 10.354, 8.354], [8.293, 10.553, 8.517], [8.395, 2.585, 10.711], [0.939, 3.866, 7.16], [2.265, 5.647, 8.632], [2.991, 4.761, 1.901], [4.477, 8.469, 2.282], [7.008, 10.568, 2.511], [1.423, 9.295, 4.966], [2.376, 1.489, 9.383], [7.929, 1.241, 4.759], [5.854, 0.808, 0.214], [7.086, 7.766, 2.475]], "Sn": [[7.871, 6.892, 4.028], [6.128, 0.399, 4.163], [3.165, 8.937, 3.792], [2.081, 5.53, 3.454], [9.745, 3.233, 7.067], [7.381, 1.471, 1.335], [0.902, 7.069, 9.185], [5.504, 6.959, 1.448], [4.485, 5.369, 8.822], [1.555, 3.249, 8.948], [4.292, 1.944, 10.311], [5.844, 8.246, 6.667], [4.604, 3.512, 2.231], [10.107, 3.399, 1.003], [1.176, 10.477, 6.519], [9.868, 1.23, 4.052], [2.007, 10.23, 9.589], [9.775, 0.564, 9.789], [6.004, 3.067, 7.214], [4.935, 5.07, 5.017], [9.287, 6.82, 7.155], [7.764, 7.468, 9.902], [0.753, 0.136, 1.847], [10.06, 6.498, 1.357], [8.099, 0.296, 6.618], [4.237, 0.232, 6.965]]}}, "run_times": ["r²SCAN response to a field in our DFT code, 4 runs (100 atoms): 26 to 29 s each on one H100."]}